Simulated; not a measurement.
{"formula": "Mn3VO6", "space_group": "Cmc2_1", "property": "magnetic ordering temperature, exchange couplings and magnons", "method": {"name": "r²SCAN+U (U = 1.7 eV on Mn and 1 eV on V) fit to collinear orders' energies, with a classical Monte Carlo", "program": "The DFT code and UppASD 6.0.2", "known_error": "On oxides and fluorides with a U it was mostly too low, and came within a quarter of the measured ordering temperature for 7 of 9 in our first test but only 1 of 11 in a second, where it gave 0.1 to 2 times the measured one, and it was far too high for a ferromagnetic iodide."}, "notes": ["The couplings are from the energies of collinear orders, with the relaxed crystal held. 25 runs were made, in cells of up to 40 atoms. The k-meshes have 24 to 48 points.", "The magnons are from linear spin-wave theory without anisotropy.", "The Curie–Weiss temperature is much rougher than an ordering temperature, and can have the wrong sign where couplings compete.", "A coupling's neighbours are the number of such pairs that an atom of its first site has, on average.", "With a U the couplings and magnons may still be too strong. Classical spins order too low, which can hide that in the temperature.", "An element's sites are numbered as they come in the structure.", "The remaining notes are on the crystal's structure and ground state.", "In our tests on oxides, the gap in r²SCAN with a U missed measured ones by 0.5 eV on average, and was about as often too wide as too narrow.", "r²SCAN+U can choose the wrong magnetic order, or give one to a crystal that really has none."], "caution": "Some of these results are doubtful; see the notes after them.", "structure": {"cell": {"a": 8.539, "b": 10.098, "c": 5.384}, "sites": [["Mn", "4a", 0, 0.0455, 0], ["Mn", "8b", 0.2032, 0.3765, 0.0528], ["V", "4a", 0, 0.3324, 0.5713], ["O", "4a", 0, 0.263, 0.8683], ["O", "4a", 0, 0.4996, 0.1143], ["O", "8b", 0.1505, 0.0083, 0.2565], ["O", "8b", 0.163, 0.2826, 0.4129]], "relaxed_in": "r²SCAN+U (U = 1.7 eV on Mn and 1 eV on V)", "starting_structure": "a calculated one from the Alexandria database"}, "values": {"neel_temperature_K": 24, "mean_field_temperature_K": 70, "curie_weiss_temperature_K": -95, "model_keeps_the_order": true, "magnon_bandwidth_meV": 8.9, "fastest_magnon_speed_km_per_s": 1.4, "slowest_magnon_speed_km_per_s": 0.85, "mean_spins_with_what_they_induce_μB": {"Mn1": 4.0, "Mn2": 5.0}, "chief_couplings": [{"pair": "Mn1–Mn1", "distance_Å": 2.84, "neighbours": 2, "spins": "opposed", "J_meV": -10.4}, {"pair": "Mn1–Mn1", "distance_Å": 5.38, "neighbours": 2, "spins": "parallel", "J_meV": -1.9}, {"pair": "Mn1–Mn2", "distance_Å": 3.07, "neighbours": 2, "spins": "parallel", "J_meV": -3.2}, {"pair": "Mn1–Mn2", "distance_Å": 3.58, "neighbours": 2, "spins": "opposed", "J_meV": -4.7}, {"pair": "Mn1–Mn2", "distance_Å": 3.78, "neighbours": 2, "spins": "parallel", "J_meV": -0.9}, {"pair": "Mn1–Mn2", "distance_Å": 3.99, "neighbours": 2, "spins": "opposed", "J_meV": -0.8}, {"pair": "Mn1–Mn2", "distance_Å": 5.19, "neighbours": 2, "spins": "opposed", "J_meV": -0.16}, {"pair": "Mn2–Mn2", "distance_Å": 3.47, "neighbours": 1, "spins": "parallel", "J_meV": 1.1}, {"pair": "Mn2–Mn2", "distance_Å": 3.67, "neighbours": 2, "spins": "opposed", "J_meV": -2.4}, {"pair": "Mn2–Mn2", "distance_Å": 3.8, "neighbours": 2, "spins": "opposed", "J_meV": -1.2}, {"pair": "Mn2–Mn2", "distance_Å": 5.05, "neighbours": 2, "spins": "opposed", "J_meV": -0.15}, {"pair": "Mn2–Mn2", "distance_Å": 5.07, "neighbours": 1, "spins": "parallel", "J_meV": -0.5}, {"pair": "Mn2–Mn2", "distance_Å": 5.11, "neighbours": 2, "spins": "parallel", "J_meV": -0.3}, {"pair": "Mn2–Mn2", "distance_Å": 5.66, "neighbours": 2, "spins": "opposed", "J_meV": -0.7}]}, "ground_state": {"method": "r²SCAN+U", "program": "dft", "energy_above_hull_meV_per_atom": 44, "magnetic_order": "antiferromagnetic"}, "notes_on_the_results": {"notes": ["They are fitted to E = −Σ J e·e over pairs of unit vectors, so a positive J favours parallel spins. There are 16 couplings, out to 5.7 Å, which take in those of longer bonds. Of the couplings, 2 are too small to tell from none, and taken as none. The fit has no separate term for one bond within that reach, at 5.66 Å, so its coupling is either missing or taken in by others. The fit misses the energies by 0.15 meV per spin, where those energies span 21 meV per spin.", "All of one atom's couplings add up to: Mn1 +20.1, Mn2 +10.7 meV. In such a sum each counts as positive where it favours this order. In the model, parallel spins lie 21 meV per spin above this order, with the structure held.", "In the model this order is stable against every small turn, so no spiral, canting or other order lies lower.", "Couplings that oppose this order cancel 35% of those that favour it. The Monte Carlo's figure is sensitive to errors in that share.", "With the same couplings, quantum spins that all had one S would have mean-field and Curie–Weiss temperatures (S + 1)/S times as large as these classical ones. But the model's moments differ in size, and if the real spins do too, no such factor holds."]}, "run_times": {"this_property": ["r²SCAN+U single point, 7 runs (20 atoms, 48 k-points, spin-polarised): 24 to 41 s each on 4 vCPUs (AMD EPYC), summing to 3.8 min.", "r²SCAN+U single point, 18 runs (spin-polarised): from 15 s (20 atoms, 48 k-points) to 38 s (40 atoms, 30 k-points) on 16 vCPUs (AMD EPYC), summing to 7.8 min.", "UppASD, classical Heisenberg Monte Carlo temperature scan with the model's ground state and spin waves (6 spins and 48 couplings per cell, supercells of some thousands of spins): 14 s on 16 vCPUs (Intel Xeon).", "Together these used 2.4 vCPU-hours."]}}